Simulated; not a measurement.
{"formula": "AgZn2AlSe4", "space_group": "I-42m", "property": "point defect", "of": {"defect": "Se vacancy"}, "method": {"name": "r²SCAN supercell at one k-point, searched from several starting structures in PBEsol, corrected for its size, and set against HSE06's band edges", "program": "VASP 6.6.1, with our DFT code for the band edges and the permittivity, and pydefect 0.10.1 for the correction", "known_error": "Seven anion vacancies' levels were 0.6 eV from measured ones on average; formation energies were 0.5 eV off for Schottky and Frenkel pairs, nearly all in halides, and a like calculation of neutral oxygen vacancies was 0.8 eV off."}, "notes": ["Charges from +2 to −4 were calculated, in a supercell of 48 atoms whose images lie 10.8 Å apart. There, at one mean-value k-point, away from Γ, VASP relaxed 20 defect structures with PBEsol, and then, with r²SCAN, the best at each charge that the defect held. A relaxation stops, often at its first step in the second functional, once it is predicted to gain under 4 meV more in the first or 8 meV in the second, and that gain is counted. One that runs out of steps may have up to 50 meV left. The size correction (after Kumagai and Oba) uses a static permittivity of 9.0 to 9.3 by axis.", "Only the nearest neighbours are listed, so longer bonds may be left out.", "The remaining notes are on the crystal's structure and ground state.", "r²SCAN puts Cu's and Ag's filled d levels too high, so such a compound's gap is typically 0.6 to 1.1 eV too narrow, and can close."], "caution": "Some of these results are doubtful; see the notes after them.", "values": {"host_band_gap_eV": 2.21, "stable_charges": [2, 0], "transition_levels": [{"charges": "+2/0", "above_valence_band_eV": 0.82, "below_conduction_band_eV": 1.39}], "formation_energy_with_fermi_level_at_valence_band_top_eV": {"+2": 0.7, "+1": 2.46, "0": 2.35, "-1": 4.61, "-2": 7.07}, "formation_energy_with_fermi_level_in_mid_gap_eV": 2.35, "growth_for_these_energies": {"favours_the_defect": "most", "chemical_potentials_from_elements_at_0_K_eV": {"Se": -0.69}, "in_equilibrium_with": ["the phases into which the crystal would decompose, in its place", "elemental Ag", "solid ZnSe from the Materials Project", "solid AgAlSe₂ from the Materials Project", "solid ZnAl₂Se₄ from the Materials Project"]}, "opposite_growth": {"chemical_potentials_from_elements_at_0_K_eV": {"Se": 0.0}, "in_equilibrium_with": ["the phases into which the crystal would decompose, in its place", "elemental Se"], "adds_to_formation_energy_eV": 0.69}}, "structure": {"cell": {"a": 5.813, "c": 11.202}, "sites": [["Ag", "2a", 0, 0, 0], ["Zn", "4d", 0, 0.5, 0.25], ["Al", "2b", 0, 0, 0.5], ["Se", "8i", 0.2328, 0.2328, 0.3714]], "relaxed_in": "r²SCAN", "starting_structure": "a calculated one, made by putting other elements into a structure from the Materials Project or the Crystallography Open Database and relaxing it with the learned potential PET-OMat"}, "ground_state": {"method": "r²SCAN", "program": "our DFT code", "energy_above_hull_meV_per_atom": 10, "magnetic_order": "none"}, "notes_on_the_results": {"notes": ["Aligned by the mean electrostatic potential, HSE06's valence-band top lies 0.39 eV below r²SCAN's, and its conduction-band bottom 0.17 eV above r²SCAN's, whose gap is 1.65 eV with the supercell's settings. Unless it is said below, a deep level stays put while those edges move, so its depth changes by that edge's shift.", "The level (+2/0) takes more than one electron at once (negative U), and there the charge +1 lies 0.93 eV higher. No negative state was found to be stable in the gap (though the crossing (0/−1) lies only 0.05 eV inside the conduction band).", "At a charge of +2, its nearest Al (at first 2.40 Å away) moves about 0.7 Å outwards, its 2 nearest Zn (at first 2.47 Å away) move about 0.7 Å outwards, and its nearest Ag (at first 2.63 Å away) moves about 0.5 Å outwards. At a charge of 0, one Ag atom nearby moves 1.6 Å towards the site, and then has 1 Al at 2.62 Å and 2 Zn at 2.80 Å.", "At a charge of −2 it or the atoms near it can rearrange, but the best such structure that was found misses being stable by 0.30 eV where it comes nearest: one Ag atom nearby moves 1.6 Å towards the site, and then has 2 Zn at 2.50 to 2.71 Å and 1 Al at 2.62 Å.", "These energies put the crystal 10 meV per atom above its competing phases of other formulas, which is within the functional's error, so it is taken as level with them, which narrows the chemical potentials' range or fixes them.", "With the Fermi level at the valence-band top, the formation energy is 10.57 eV at a charge of −3 and 14.30 eV at −4. By these runs those charges are never stable, and in a larger cell the defect may not keep them."]}, "run_times": {"this_property": ["Our DFT code, r²SCAN single point (8 atoms, 75 k-points): 8 s on 4 vCPUs (Intel Xeon Platinum 8488C).", "Our DFT code, HSE06 single point with band energies (8 atoms, 75 k-points, bands at 3 k-points): 44 s on 16 vCPUs (Intel Xeon).", "Our DFT code, r²SCAN single point with band energies (8 atoms, 5×5×5 k-mesh, bands at 4 k-points): 10 s on 4 vCPUs (Intel Xeon).", "Our DFT code, r²SCAN DFPT Γ-point phonons, permittivity and Born charges with their ground state (8 atoms, 75 k-points, 7×7×7 k-mesh for the density and further k-points of its own for the field's response): 45 s on 16 vCPUs (AMD EPYC).", "pydefect, finite-size charge corrections, 23 runs: 2 to 3 s each on 4 vCPUs (AMD EPYC), summing to 49 s.", "Its runs, timed or not, include those on the perfect crystal, and any on an element, but not those behind its hull of competing phases."]}}